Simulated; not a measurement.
{"formula": "Y3CuAu2", "space_group": "P-3m1", "property": "relaxed structure and formation energy", "method": {"name": "r²SCAN", "program": "our DFT code", "known_error": "On alloys and other crystals with few anions or none in our tests, it missed measured formation enthalpies by 0.05 eV per atom and volumes by 1.5% on average. Its competing phases and elements may have used any of our builds. Put on one zero, their energies agreed within 0.13 meV per atom in nine of ten, but about one magnetic run in fifty ended in another state."}, "notes": ["A learned potential took the relaxation's first steps, and DFT finished it. No distortion of lower symmetry was looked for, except any that an order of spins or orbitals brings, so the crystal may be unstable against one.", "The values with spin–orbit coupling rest on a further run, with no atom moved. All the others leave it out. In our tests on six compounds, our DFT code and VASP differed by 0.01 eV per atom on average in the coupling's effect on the formation energy.", "The hull is built from a list of measured and predicted phases of these elements, in the same method. Most of those were relaxed by a learned potential and then loosely by DFT, which in a few left the potential's cell as it was.", "In our tests the cohesive energies of 22 transition metals missed by 0.4 eV per atom on average, and a compound carries its elements' errors in proportion.", "The states at the Fermi level are averaged over about 0.1 eV.", "A label such as Y1 counts that element's sites, in the structure's order.", "The formation energy is relative to hcp Y (ferromagnetic in r²SCAN, unlike the real metal; the moments lower that metal by about 40 meV per Y atom), fcc Cu and fcc Au.", "Our list of phases has no other structure of this formula, so none was compared."], "values": {"formation_energy_eV_per_atom": -0.685, "energy_above_hull_meV_per_atom": 34, "cohesive_energy_eV_per_atom": 4.54, "band_gap_eV": 0.0, "states_at_fermi_level_per_eV_per_atom": 0.5, "unenhanced_sommerfeld_coefficient_mJ_per_K2_per_mol_of_atoms": 1.17, "density_g_per_cm3": 8.95, "volume_Å3_per_atom": 22.39, "magnetic_order": "none", "formation_energy_with_spin_orbit_eV_per_atom": -0.707, "band_gap_with_spin_orbit_eV": 0.0, "states_at_fermi_level_with_spin_orbit_per_eV_per_atom": 0.47, "dimensions_of_bonding": 3, "is_polar": false, "nearest_neighbours_Å": {"Y–Au": 3.0, "Y–Cu": 3.04}, "neighbours": {"Y1": "5 Au (1 at 3.04, 3 at 3.05 and 1 at 3.12 Å), 3 Cu at 3.05 Å and 6 Y (3 at 3.54 and 3 at 3.56 Å)", "Y2": "4 Au (1 at 3.00 and 3 at 3.07 Å), 4 Cu (1 at 3.08 and 3 at 3.09 Å) and 6 Y (3 at 3.53 and 3 at 3.54 Å)", "Y3": "1 Cu at 3.04 Å, 7 Au (3 at 3.08, 3 at 3.10 and 1 at 3.21 Å) and 6 Y (3 at 3.56 and 3 at 3.58 Å)", "Cu": "8 Y at 3.04 to 3.09 Å and 6 Au (3 at 3.48 and 3 at 3.56 Å)", "Au1": "8 Y (2 at 3.04 and 6 at 3.07 Å) and 6 Cu at 3.56 Å", "Au2": "8 Y (6 at 3.08 and 2 at 3.12 Å) and 6 Au at 3.61 Å", "Au3": "8 Y at 3.00 to 3.21 Å, 3 Cu at 3.48 Å and 3 Au at 3.61 Å"}, "lowest_mixture_of_other_formulas": [{"formula": "YAu", "space_group": "Cmcm", "share_of_atoms": 0.667, "formation_energy_eV_per_atom": -0.957, "structure_is_from": "the Materials Project"}, {"formula": "YCu", "space_group": "Pnma", "share_of_atoms": 0.333, "formation_energy_eV_per_atom": -0.242, "structure_is_from": "the Materials Project"}], "energy_above_that_mixture_meV_per_atom": 34}, "structure": {"cell": {"a": 5.017, "c": 12.33}, "sites": [["Y", "2c", 0, 0, 0.2466], ["Y", "2d", "1/3", "2/3", 0.0816], ["Y", "2d", "1/3", "2/3", 0.5853], ["Cu", "2d", "1/3", "2/3", 0.8316], ["Au", "1a", 0, 0, 0], ["Au", "1b", 0, 0, 0.5], ["Au", "2d", "1/3", "2/3", 0.325]], "relaxed_in": "r²SCAN", "before_relaxation": {"source": "a calculated one from the Alexandria database", "space_group": "P-3m1", "cell": {"a": 5.048, "c": 12.45}, "sites": [["Y", "2c", 0, 0, 0.2466], ["Y", "2d", "1/3", "2/3", 0.0818], ["Y", "2d", "1/3", "2/3", 0.5855], ["Cu", "2d", "1/3", "2/3", 0.832], ["Au", "1a", 0, 0, 0], ["Au", "1b", 0, 0, 0.5], ["Au", "2d", "1/3", "2/3", 0.3254]]}}, "notes_on_the_results": {"notes": ["No lower state came from starting with parallel spins."]}, "run_times": {"relaxation_and_ground_state": ["The learned potential PET-MAD, first guess at the structure, which DFT may not use (12 atoms): 11 s on 4 vCPUs (AMD EPYC).", "Our DFT code, r²SCAN single point, 5 runs (12 atoms): from 10 s (144 k-points, light settings) to 25 s (400 k-points) on 4 vCPUs (AMD EPYC), summing to 91 s.", "Our DFT code, r²SCAN relaxation (12 atoms, 144 k-points, 5 steps): 9 s on 16 vCPUs (AMD EPYC).", "Our DFT code, r²SCAN single point with band energies (12 atoms, 243 k-points, bands at 110 k-points): 17 s on 16 vCPUs (AMD EPYC).", "Our DFT code, r²SCAN single point with density of states (12 atoms, 72 k-points, 576-point k-mesh for the density of states): 10 s on 16 vCPUs (AMD EPYC).", "Our DFT code, r²SCAN+SOC single point with density of states (12 atoms, 72 k-points, 576-point k-mesh for the density of states): 23 s on 16 vCPUs (AMD EPYC).", "Together these used 23 vCPU-minutes."]}}